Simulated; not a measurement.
{"step": "BH3* → BH2* + H*", "covered_by": "Cl*, 8 in the cell, or 7.8 a nm²", "face": "Ir(111)", "about": "Part of a network of reactions for the thermal atomic layer deposition of Ir on itself. The slab was cut from the crystal at rev-vdW-DF2's lattice (a = 3.859 Å), and is 11.1 Å thick, with its lowest 67% of atoms held. In rev-vdW-DF2's tests of this slab with Cl, CO and an adatom, a finer k-mesh than the energies' moved an energy of adsorption by up to 0.02 eV (1.0%), a wider cell (where the site was the same) by 0.05 eV (2.3%), and more held layers by 0.06 eV (2.9%), where the percentages are of those energies' mean size.", "method": "Plane-wave PAW DFT in our DFT code. rev-vdW-DF2 made the structures and vibrations, from starts that learned potentials proposed, and r²SCAN+rVV10, optB88-vdW and RPBE are single points on those structures. optB88-vdW is close kin to rev-vdW-DF2, so their agreement shows little. RPBE has no dispersion, so it binds large fragments too weakly, to the slab and to each other. A star marks what is adsorbed. Energies are electronic, with no zero-point energy unless they say so. PET-MAD ran with D3 dispersion. The slab is Ir96, with its lowest 64 atoms held, in a cell of 1.03 nm² by 27.5 Å, with a dipole correction. Its k-mesh is 2×2 shifted for structures and 3×3 shifted for energies, which are extrapolated from a Gaussian smearing of 0.2 eV. Each energy had a search for lower electronic states. rev-vdW-DF2's also tested for a magnet, and the other methods have spin only where it found one. In a bond or a structure the slab's atoms are marked (s) and the layer's (l), and z is from the slab's highest atom under the layer alone. Atoms count as bonded within 1.22 times the sum of their covalent radii plus 0.1 Å, and hollows of different stacking aren't told apart. Wavenumbers are with the slab held still, so by the reduced mass the stretch of a bond to one of its atoms is too low, by up to about half where that atom is much the lighter. The layer is held still too, so the stretch of a heavy atom's bond to one of its light atoms can be several times too low. The layer's copies are spectators, and whatever the equation names is added to them. Every structure has that same count, which stay whole on the slab but are arranged anew, and its energy is taken against the layer alone, as its own search arranged it, which needn't be the lowest way. What is added can squeeze the spectators into the rest of a small cell, which can cost more than on a wide face at this coverage. Only a metal atom that is added, bare or in a complex, may bond to spectators, and not if one of its ligands is their like. Any other bond to one counts as another species, and so as another step. Whether such a layer would form, or last at a process's temperature, isn't tested here. Each reactant and product is at its lowest found, in a cell of its own with the whole layer.", "the_layer_alone_in_rev-vdW-DF2": {"copies_by_their_bonds": {"Cl to 1 Ir": 4, "Cl to 3 Ir": 4}}, "search": "The learned potential PET-MAD began 18 scans and 40 guesses with the bonds half made, tried tops in 96 further arrangements of the spectators, and refined the lowest. DFT tried 1 of its lowest paths, and a lower one may exist. Moves between sites, of the spectators too, are taken to be faster than the step.", "known_errors": ["Against 15 barriers of small molecules on Ru, Rh, Ir and NiAl, derived from measurements (three are those of functionals that match molecular beams, one of them RPBE), the mean absolute error was 0.41 eV (46% of the mean size) in rev-vdW-DF2, 0.50 (55%) in r²SCAN+rVV10, 0.35 (39%) in optB88-vdW and 0.16 (18%) in RPBE. On average rev-vdW-DF2 put the 7 from the gas 0.56 eV (77%) too low, the 5 splittings on the surface 0.29 eV (31%) too low and the 3 recombinations 0.28 eV (22%) too high. In rev-vdW-DF2, 29 differences between them of over 0.2 eV (0.87 on average) were 58% off, and 86% had the right sign. So rev-vdW-DF2 missed our pass mark (0.2 eV and 25%, with differences under 50% off and 85% right in sign). RPBE met it. Trends between faces are barely tested. No measured case had a halogen, a precursor or a large ligand, or was on Mo or a silicide.", "That check is of clean faces. Among spectators only two values were checked, water's binding among O on Ru and CO's barrier to burning among O on Rh (with 0.44 of a layer, against the measured 0.5), and the mean absolute error was 0.18 eV (20% of the mean size) in rev-vdW-DF2, 0.33 (37%) in r²SCAN+rVV10, 0.18 (21%) in optB88-vdW and 0.27 (30%) in RPBE. These are too few for a pass.", "A lower arrangement may exist. A fragment that is no step's reactant has seldom had such a start.", "Of 161 random states and tops on covered faces, a search twice as long from another seed found one lower by over 0.1 eV for 29 (18%), by 1.12 eV at most, and only a higher one for 25. It found one for 1 of the 2 that had none.", "In 14 random cases with no spin in the narrower cells, VASP's r²SCAN+rVV10 gave the saddles' heights over their two ends within 0.008 eV of this program's on average (1.0% of their mean size), and 0.04 eV at worst."], "outcome": "The top is a saddle that was converged on DFT's forces, with a negative curvature along its mode. DFT relaxations from its two sides gave the structures before and after it. Those could stop at 0.05 eV/Å, so either may be a shelf and no true minimum. The saddle's mode hardly changes the reacting B–H distance, so it's mainly another motion, such as a turn, a slide or an approach to the slab.", "top_above_the_reactants_eV": {"covered": {"rev-vdW-DF2": 0.11, "r²SCAN+rVV10": 0.15, "optB88-vdW": 0.11, "RPBE": 0.14, "range": "0.04 eV, 31% of their mean size (0.04 eV without RPBE)"}, "clean": {"rev-vdW-DF2": 0.01, "r²SCAN+rVV10": 0.02, "optB88-vdW": 0.0, "RPBE": 0.0}}, "top_above_the_free_molecule_eV": {"covered": {"rev-vdW-DF2": -1.73, "r²SCAN+rVV10": -1.92, "optB88-vdW": -1.53, "RPBE": -0.93, "range": "0.99 eV, 65% of their mean size (0.39 eV without RPBE)", "signs": "agree"}, "clean": {"rev-vdW-DF2": -2.77, "r²SCAN+rVV10": -3.19, "optB88-vdW": -2.49, "RPBE": -2.15}}, "top_above_the_products_eV": {"covered": {"rev-vdW-DF2": -0.01, "r²SCAN+rVV10": 0.02, "optB88-vdW": 0.0, "RPBE": -0.05, "range": "0.07 eV, of values near zero (0.03 eV without RPBE)"}, "clean": {"rev-vdW-DF2": 0.01, "r²SCAN+rVV10": 0.05, "optB88-vdW": 0.01, "RPBE": -0.03}}, "reaction_energy_eV": {"covered": {"rev-vdW-DF2": 0.12, "r²SCAN+rVV10": 0.12, "optB88-vdW": 0.11, "RPBE": 0.19, "range": "0.08 eV, 59% of their mean size (0.01 eV without RPBE)", "signs": "agree"}, "clean": {"rev-vdW-DF2": 0.0, "r²SCAN+rVV10": -0.03, "optB88-vdW": 0.0, "RPBE": 0.03}}, "rise_of_the_top_from_the_clean_face_eV": {"rev-vdW-DF2": 1.05, "r²SCAN+rVV10": 1.27, "optB88-vdW": 0.96, "RPBE": 1.22, "range": "0.31 eV, 28% of their mean size (0.31 eV without RPBE)", "signs": "agree"}, "rates": {"about": "By transition-state theory, at kT/h over the highest in free energy of the top and the two sides, with no tunnelling, diffusion or count of equivalent paths. Where two fragments meet, a constant is per site, and is to be multiplied by both coverages. The adsorbate's atoms vibrate harmonically on a rigid slab, with imaginary modes and those under 50 cm⁻¹ raised to that, which understates the entropy of what is loosely bound. They leave out the layer's own vibrations and the entropy of its arrangements.", "°C": [200, 300, 400], "forward": {"rev-vdW-DF2_zero_point_change_to_the_top_eV": -0.03, "rev-vdW-DF2_prefactor_over_the_top_at_300_°C_per_s": "5.2e+12", "log10_rate_constant_per_s": {"rev-vdW-DF2": [11.5, 11.8, 12.0], "r²SCAN+rVV10": [11.4, 11.7, 11.9], "optB88-vdW": [11.5, 11.9, 12.1], "RPBE": [10.7, 11.2, 11.5], "range": [0.8, 0.7, 0.6], "range_without_RPBE": [0.1, 0.2, 0.2]}}, "backward": {"rev-vdW-DF2_zero_point_change_to_the_top_eV": -0.05, "rev-vdW-DF2_prefactor_over_the_top_at_300_°C_per_s": "6.2e+12", "log10_rate_constant_per_s": {"rev-vdW-DF2": [13.0, 13.1, 13.1], "r²SCAN+rVV10": [13.0, 13.0, 13.0], "optB88-vdW": [13.0, 13.1, 13.1], "RPBE": [13.0, 13.1, 13.1], "range": [0.0, 0.1, 0.1], "range_without_RPBE": [0.0, 0.1, 0.1]}}, "from_the_gas": {"about": "Of an ideal gas that is trapped at every collision, and then either leaves or takes this step, on 15 sites a nm². It assumes a free way to where the path begins, which may be a ready hole in the layer, so the real chance may be orders of magnitude lower.", "collisions_per_site_and_s_at_10_Pa": [22000.0, 20000.0, 18000.0], "log10_chance_per_collision_if_the_way_in_is_free": {"rev-vdW-DF2": [0.0, 0.0, 0.0], "r²SCAN+rVV10": [0.0, 0.0, 0.0], "optB88-vdW": [0.0, 0.0, 0.0], "RPBE": [0.0, 0.0, 0.0], "range": [0.0, 0.0, 0.0], "range_without_RPBE": [0.0, 0.0, 0.0]}}}, "in_rev-vdW-DF2": {"apart": {"BH3*": "B to 3 Ir; H to 1 Ir (×2)", "BH2*": "B to 3 Ir; H to 1 Ir", "H*": "H to 1 Ir"}, "along_the_path": {"before": {"eV_against_the_top_on_the_structures_mesh": -0.01, "parting_B1–H4_Å": 1.34, "bonded": "B to 3 Ir; H to 1 Ir (×3)"}, "top": {"eV_against_the_top_on_the_structures_mesh": 0.0, "parting_B1–H4_Å": 1.36, "bonded": "B to 3 Ir; H to 1 Ir (×2)"}, "after": {"eV_against_the_top_on_the_structures_mesh": -0.42, "parting_B1–H4_Å": 1.92, "bonded": "B to 3 Ir; H to 1 Ir (×2)"}}, "at_the_top": {"bonds_to_the_slab_Å": {"B1–Ir(s)": [2.13, 2.13, 2.15], "H2–Ir(s)": [1.78], "H4–Ir(s)": [1.78]}, "own_bonds_Å": {"B1–H2": 1.35, "B1–H3": 1.26, "B1–H4": 1.36}, "bader_charge_e": 0.14, "bader_charges_e": {"B1": 1.06, "H2": -0.27, "H3": -0.38, "H4": -0.27}, "work_function_eV": {"the_layer_alone": 6.01, "with_it": 6.09}, "wavenumbers_cm-1": "288i 429 432 509 635 723 767 965 1171 1737 1768 2179", "to_the_nearest_spectators_Å": ["H3–Cl(l) 2.84", "H2–Cl(l) 3.19", "H4–Cl(l) 3.19"], "structure_Å": "B1 0.00 0.00 1.37; H2 1.12 -0.67 1.73; H3 0.00 1.14 1.90; H4 -1.13 -0.68 1.73; Ir(s) 1.40 -0.78 -0.03; Ir(s) -0.01 1.59 -0.07; Ir(s) -1.41 -0.77 -0.03; Cl(l) -0.01 3.98 1.96; Cl(l) 3.03 -3.17 2.28; Cl(l) -3.04 -3.17 2.28"}}, "notes": ["On the clean face, the saddle's mode hardly changes the reacting B–H distance, so it's mainly another motion, such as a turn, a slide or an approach to the slab.", "Past the top further bonds part, to give BH* + 2 H*, so the path doesn't end at the equation's products.", "Where a top lies below the reactants or the products, the barrier is only the rise to the higher of those."], "doubts": ["The barrier to getting through the layer from the gas has no estimate here, and may be what limits this step.", "Some of these results are doubtful; see the notes after them."], "notes_on_the_results": {"doubts": ["In rev-vdW-DF2 1 of 3 starts of BH2* didn't stay as they were. The lowest of those became BH* + H*, 0.13 eV below the given state, which may be short-lived."]}, "run_times": ["a search for a fragment's layers with the learned potential PET-MAD (112 atoms): 2,053 s on 16 vCPUs (AMD EPYC).", "anneals by molecular dynamics, and relaxations with a learned potential, and not DFT (104 atoms): 101 s on one shared H100.", "relaxations with a learned potential, and not DFT (104 atoms): 1 s on one shared H100.", "rev-vdW-DF2 relaxation of a slab in our DFT code, 5 runs (104 atoms): 65 to 504 s each on 16 vCPUs (AMD EPYC, Intel Xeon).", "rev-vdW-DF2 single point on a slab in our DFT code, with a search for lower electronic states, 3 runs (104 to 108 atoms): 75 to 719 s each on 16 vCPUs (AMD EPYC).", "a search for a fragment's poses with the learned potential PET-MAD (100 atoms): 188 s on 16 vCPUs (AMD EPYC).", "a search for a step's saddles with the learned potential PET-MAD, 2 runs (100 to 108 atoms): 1,175 to 1,787 s each on 16 vCPUs (AMD EPYC).", "a search for a fragment's poses among spectators with the learned potential PET-MAD (108 atoms): 465 s on 16 vCPUs (Intel Xeon).", "rev-vdW-DF2 search for a saddle and its ends in our DFT code, with the learned potential PET-MAD choosing the steps (108 atoms): 722 s on 16 vCPUs (Intel Xeon).", "r²SCAN+rVV10 single point on a slab in our DFT code, with a search for lower electronic states, 2 runs (104 to 108 atoms): 242 to 871 s each on 16 vCPUs (AMD EPYC, Intel Xeon).", "optB88-vdW single point on a slab in our DFT code, with a search for lower electronic states, 2 runs (104 to 108 atoms): 56 to 171 s each on 16 vCPUs (AMD EPYC, Intel Xeon).", "RPBE single point on a slab in our DFT code, with a search for lower electronic states, 2 runs (104 to 108 atoms): 60 to 76 s each on 16 vCPUs (AMD EPYC).", "rev-vdW-DF2 force constants of an adsorbate by finite differences in our DFT code (108 atoms): 613 s on 16 vCPUs (AMD EPYC)."]}